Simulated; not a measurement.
{"formula": "RuIrSb6", "space_group": "C2/m", "property": "relaxed structure and formation energy", "method": {"name": "r²SCAN+rVV10", "program": "dft"}, "notes": ["A learned potential took the relaxation's first steps, and DFT finished it. No distortion of lower symmetry was looked for, except any that an order of spins or orbitals brings, so the crystal may be unstable against one.", "The values with spin–orbit coupling rest on a further run, with no atom moved. All the others leave it out.", "The hull is built from a list of measured and predicted phases of these elements, in the same method. Most of those were relaxed by a learned potential and then loosely by DFT, which in a few left the potential's cell as it was.", "In our tests the cohesive energies of 22 transition metals missed by 0.4 eV per atom on average, and a compound carries its elements' errors in proportion.", "The states at the Fermi level are averaged over about 0.1 eV.", "A label such as Sb1 counts that element's sites, in the structure's order.", "The formation energy is relative to hcp Ru, fcc Ir and rhombohedral Sb.", "Our list of phases has no other structure of this formula, so none was compared."], "values": {"formation_energy_eV_per_atom": -0.261, "energy_above_hull_meV_per_atom": 43, "cohesive_energy_eV_per_atom": 4.14, "band_gap_eV": 0.0, "states_at_fermi_level_per_eV_per_atom": 0.62, "unenhanced_sommerfeld_coefficient_mJ_per_K2_per_mol_of_atoms": 1.45, "density_g_per_cm3": 8.48, "volume_Å3_per_atom": 25.05, "magnetic_order": "none", "formation_energy_with_spin_orbit_eV_per_atom": -0.258, "band_gap_with_spin_orbit_eV": 0.0, "states_at_fermi_level_with_spin_orbit_per_eV_per_atom": 0.6, "dimensions_of_bonding": 3, "is_polar": false, "nearest_neighbours_Å": {"Ru–Sb": 2.61, "Ir–Sb": 2.63}, "neighbours": {"Ru": "6 Sb (4 at 2.61 and 2 at 2.62 Å) [octahedron, angles 84 to 96°]", "Ir": "6 Sb (2 at 2.63 and 4 at 2.64 Å) [octahedron, angles 84 to 96°]", "Sb1": "2 Ir at 2.63 Å and 2 Sb at 2.88 and 2.96 Å", "Sb2": "2 Ru at 2.62 Å (125° apart) and 2 Sb at 2.88 and 2.96 Å", "Sb3": "1 Ru at 2.61 Å, 1 Ir at 2.64 Å and 2 Sb at 2.87 and 2.96 Å", "Sb4": "1 Ru at 2.61 Å, 1 Ir at 2.64 Å and 2 Sb at 2.87 and 2.97 Å"}, "lowest_mixture_of_other_formulas": [{"formula": "IrSb3", "space_group": "Im-3", "share_of_atoms": 0.5, "formation_energy_eV_per_atom": -0.386, "structure_is_from": "the Materials Project"}, {"formula": "RuSb2", "space_group": "Pnnm", "share_of_atoms": 0.375, "formation_energy_eV_per_atom": -0.296, "structure_is_from": "the Materials Project"}, {"formula": "Sb", "share_of_atoms": 0.125}], "energy_above_that_mixture_meV_per_atom": 43}, "structure": {"cell": {"a": 13.116, "b": 9.285, "c": 9.287, "beta": 134.86}, "sites": [["Ru", "4e", 0.25, 0.25, 0], ["Ir", "4f", 0.25, 0.25, 0.5], ["Sb", "4i", 0.1584, 0, 0.5046], ["Sb", "4i", 0.1605, 0, 0.8166], ["Sb", "8j", 0.0019, 0.3452, 0.6613], ["Sb", "8j", 0.1546, 0.1598, 0.1532]], "relaxed_in": "r²SCAN+rVV10", "before_relaxation": {"source": "a calculated one from the Alexandria database", "space_group": "C2/m", "cell": {"a": 13.245, "b": 9.38, "c": 9.382, "beta": 134.86}, "sites": [["Ru", "4e", 0.25, 0.25, 0], ["Ir", "4f", 0.25, 0.25, 0.5], ["Sb", "4i", 0.1578, 0, 0.5035], ["Sb", "4i", 0.1617, 0, 0.8185], ["Sb", "8j", 0.0021, 0.3445, 0.6616], ["Sb", "8j", 0.1553, 0.1598, 0.1538]]}}, "notes_on_the_results": {"notes": ["The relaxed crystal is itself among the listed phases, one from Alexandria.", "No lower state came from starting with parallel or opposed spins."], "on_the_method": {"known_error": "On compounds with a large volume per atom in our tests, it missed measured formation enthalpies by 0.06 eV per atom and volumes by 1.7% on average. Its competing phases and elements may have used any of our builds. Put on one zero, their energies agreed within 0.13 meV per atom in nine of ten, but about one magnetic run in fifty ended in another state."}}, "run_times": {"relaxation_and_ground_state": ["The learned potential PET-MAD, first guess at the structure, which DFT may not use (16 atoms): 11 s on 4 vCPUs (Intel Xeon).", "r²SCAN+rVV10 single point, 13 runs: from 8 s (16 atoms, 105 k-points, light settings) to 40 s (32 atoms, 50 k-points, spin-polarised, light settings) on 16 vCPUs, summing to 4.4 min.", "r²SCAN+rVV10 relaxation (16 atoms, 105 k-points, 6 steps): 26 s on 16 vCPUs (AMD EPYC).", "r²SCAN+rVV10 single point with band energies (16 atoms, 108 k-points, bands at 171 k-points): 24 s on 16 vCPUs (AMD EPYC).", "r²SCAN+rVV10 single point with density of states (16 atoms, 60 k-points, 480-point k-mesh for the density of states): 26 s on 16 vCPUs (AMD EPYC).", "r²SCAN+rVV10+SOC single point with density of states (16 atoms, 60 k-points, 480-point k-mesh for the density of states): 76 s on 16 vCPUs (AMD EPYC).", "Together these used 1.9 vCPU-hours."]}}